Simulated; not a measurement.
{"formula": "La12InSi6", "space_group": "Im-3", "property": "plasma frequency and Fermi velocity", "method": {"name": "r²SCAN", "program": "The DFT code and BoltzTraP2 26.3.1", "known_error": "In our tests on 28 metals, its plasma frequencies missed the measured ones by 13% in the median and were mostly too high, most of all in the magnets Fe and FeSn, at 1.7 and 2.6 times the measured."}, "notes": ["BoltzTraP2 interpolated the bands from 148 irreducible k-points. The sums over the Fermi surface are at 300 K, without spin–orbit coupling. The plasma frequency is Drude's, unscreened. All electrons are taken to have one mean free path λ, which isn't calculated. Correlations that make electrons heavier are left out."], "structure": {"cell": {"a": 10.571}, "sites": [["La", "24g", 0, 0.1888, 0.299], ["In", "2a", 0, 0, 0], ["Si", "12e", 0.1111, 0, 0.5]], "relaxed_in": "r²SCAN", "starting_structure": "a calculated one from the Alexandria database"}, "values": {"plasma_frequency_eV": 1.36, "rms_fermi_velocity_1e5_m_per_s": 2.23, "resistivity_times_mean_free_path_1e-16_ohm_m2": 60.9}, "ground_state": {"method": "r²SCAN", "program": "dft", "energy_above_hull_meV_per_atom": 45, "magnetic_order": "none"}, "notes_on_the_results": {"notes": ["On their own k-mesh, these sums have 0.44 states per eV and atom at the Fermi level."]}, "run_times": {"this_property": ["r²SCAN single point with band energies, 7 runs (19 atoms, 5×5×5 k-mesh): from 12 s (bands at 11 k-points) to 74 s (bands at 320 k-points) on 16 vCPUs (AMD EPYC), summing to 5.0 min.", "BoltzTraP2, band interpolation and Boltzmann transport, 4 runs (19 atoms): from 2 s (12 bands, 61 irreducible k-points) to 3 s (12 bands, 148 irreducible k-points) on 4 vCPUs (AMD EPYC), summing to 11 s.", "Together these used 80 vCPU-minutes."]}}